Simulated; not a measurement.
{"formula": "BaSrLaBiO6", "space_group": "P-1", "property": "Bader charges", "method": {"name": "r²SCAN, with Bader's analysis of the density", "program": "our DFT code", "known_error": "In our tests on over 100 crystals, our DFT code's and VASP's mean charges of an element differed by 0.01 e in the median, and by about 0.3 e at most, in perchlorates, where our DFT code's match a calculation with all the electrons."}, "notes": ["A Bader charge is not an oxidation state: in a salt it's usually smaller, and in an alloy it also counts how the atoms share the space.", "Our own script averages the atoms' charges, and gives any maximum of the density on a bond between two like atoms of a non-metal or metalloid to those atoms.", "The values leave out spin–orbit coupling.", "The remaining notes are on the crystal's structure and ground state.", "The gap in r²SCAN is typically 20 to 30% too narrow, by our tests."], "caution": "The crystal's structure or ground state is in some doubt; see the notes after the results.", "structure": {"cell": {"a": 6.12, "b": 6.2, "c": 8.705, "alpha": 90.3, "beta": 90.54, "gamma": 89.92}, "sites": [["Ba", "2i", 0.0079, 0.5333, 0.75], ["Sr", "2i", 0.4875, 0.0401, 0.7519], ["La", "1a", 0, 0, 0], ["La", "1h", 0.5, 0.5, 0.5], ["Bi", "1b", 0, 0, 0.5], ["Bi", "1e", 0.5, 0.5, 0], ["O", "2i", 0.1003, 0.0134, 0.2669], ["O", "2i", 0.1987, 0.2705, 0.547], ["O", "2i", 0.2244, 0.303, 0.9627], ["O", "2i", 0.2728, 0.8033, 0.5547], ["O", "2i", 0.3138, 0.7807, 0.947], ["O", "2i", 0.4237, 0.5462, 0.234]], "relaxed_in": "r²SCAN", "starting_structure": "a calculated one from the Materials Project"}, "values": {"mean_charges_e": {"Ba": 1.58, "Sr": 1.63, "La": 2.11, "Bi": 2.57, "O": -1.31}, "mean_basin_volumes_Å3": {"Ba": 23.6, "Sr": 18.0, "La": 18.1, "Bi": 12.6, "O": 15.5}}, "ground_state": {"method": "r²SCAN", "program": "our DFT code", "energy_above_hull_meV_per_atom": 11, "magnetic_order": "none"}, "notes_on_the_results": {"notes": ["The remaining notes are on the crystal's structure and ground state.", "Learned potentials relaxed some other structures of this formula and put them higher, and DFT didn't calculate them, so one may still be lower."]}, "run_times": {"this_property": ["Our DFT code, r²SCAN single point with Bader charges (20 atoms, 108 k-points): 14 s on 16 vCPUs (AMD EPYC)."]}}